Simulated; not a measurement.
{"formula": "NbO2I", "space_group": "Pnma", "property": "Seebeck coefficient against doping and temperature", "of": {"carriers": "holes"}, "method": {"name": "Boltzmann equation at a constant relaxation time, on HSE06's bands with spin–orbit coupling, as our own script fitted them to its levels and r²SCAN's", "program": "The DFT code and BoltzTraP2 26.3.1", "known_error": "In our only tests with gaps over 1 eV in r²SCAN, on three oxides and TiCoSb, whose gaps reach 2.2 eV, it fell short of all 14 measured coefficients, typically by a third. Our checks add no k-points between the lines that a note describes, so a value can occasionally be off by several times what they show, above all where many bands cross near an edge, as in a supercell."}, "notes": ["Each mass is that of one parabolic band with as many holes and the same conductivity or Seebeck coefficient.", "While one sign of carrier conducts, the coefficient depends on how the relaxation time changes with energy, and not on its length. The second set of values has scattering in proportion to the density of states, which in doped crystals missed measurements by more, nearly always falling short, and sometimes had the wrong sign.", "The highest power factor is sought among the dopings of 10¹⁷ to 10²¹ per cm³ that give the coefficient the carriers' own sign, and leave the Fermi level within 0.5 eV of the gap.", "Doping only moves the Fermi level in the static crystal's bands, which is crude at 10²¹ per cm³. Phonon drag and polarons are left out, and whether the crystal can be so doped or so heated isn't calculated.", "The remaining notes are on the crystal's structure and ground state.", "The gap in r²SCAN+rVV10 is typically 20 to 30% too narrow, by our tests."], "caution": "Some of these results are doubtful; see the notes after them.", "structure": {"cell": {"a": 20.953, "b": 3.763, "c": 3.917}, "sites": [["Nb", "4c", 0.0662, 0.25, 0.0473], ["O", "4c", 0.0723, 0.25, 0.5041], ["O", "4c", 0.4679, 0.25, 0.4948], ["I", "4c", 0.3251, 0.25, 0.4984]], "relaxed_in": "r²SCAN+rVV10", "starting_structure": "a calculated one from the Materials Project"}, "values": {"net_doping_per_cm3": [1e+18, 1e+19, 1e+20, 1e+21], "seebeck_coefficient_microvolt_per_K": {"300 K": [591, 393, 206, 63], "600 K": [683, 485, 290, 114], "900 K": [731, 533, 336, 149]}, "seebeck_coefficient_with_scattering_by_density_of_states_microvolt_per_K": {"300 K": [533, 336, 155, 35], "600 K": [633, 436, 243, 88], "900 K": [691, 493, 298, 126]}, "seebeck_coefficient_by_axis_microvolt_per_K": {"a": {"300 K": [556, 359, 169, 14], "600 K": [625, 427, 230, 39], "900 K": [660, 461, 263, 66]}, "b": {"300 K": [575, 378, 192, 50], "600 K": [665, 467, 272, 92], "900 K": [714, 516, 320, 137]}, "c": {"300 K": [598, 401, 213, 68], "600 K": [691, 493, 297, 121], "900 K": [738, 540, 342, 154]}}, "conductivity_over_relaxation_time_1e18_per_ohm_m_s": {"300 K": [0.027, 0.27, 2.6, 23], "600 K": [0.024, 0.24, 2.4, 22], "900 K": [0.022, 0.22, 2.2, 20]}, "conductivity_over_relaxation_time_by_axis_1e18_per_ohm_m_s": {"a": {"300 K": [0.0082, 0.081, 0.72, 3.1], "600 K": [0.0051, 0.051, 0.47, 2.5], "900 K": [0.0035, 0.035, 0.33, 2.0]}, "b": {"300 K": [0.011, 0.11, 1.0, 8.1], "600 K": [0.009, 0.09, 0.87, 7.0], "900 K": [0.0076, 0.076, 0.75, 6.3]}, "c": {"300 K": [0.061, 0.61, 6.0, 57], "600 K": [0.058, 0.58, 5.8, 55], "900 K": [0.056, 0.56, 5.5, 53]}}, "undoped_seebeck_coefficient_microvolt_per_K": {"900 K": -68}, "undoped_seebeck_coefficient_with_scattering_by_density_of_states_microvolt_per_K": {"900 K": -441}, "undoped_seebeck_coefficient_by_axis_microvolt_per_K": {"a": {"900 K": 430}, "b": {"900 K": -460}, "c": {"900 K": 3}}, "undoped_conductivity_over_relaxation_time_1e18_per_ohm_m_s": {"900 K": 0.0003}, "undoped_conductivity_over_relaxation_time_by_axis_1e18_per_ohm_m_s": {"a": {"900 K": 3.2e-05}, "b": {"900 K": 0.00017}, "c": {"900 K": 0.00071}}, "undoped_carriers_of_each_sign_per_cm3": {"900 K": 6300000000000000.0}, "fermi_level_below_the_valence_band_top_eV": {"300 K": [-0.11, -0.05, 0.02, 0.15], "600 K": [-0.28, -0.16, -0.04, 0.14], "900 K": [-0.48, -0.3, -0.11, 0.11]}, "conductivity_mass_in_electron_masses": {"300 K": [1.0, 1.1, 1.1, 1.2], "600 K": [1.2, 1.2, 1.2, 1.3], "900 K": [1.3, 1.3, 1.3, 1.4]}, "seebeck_mass_in_electron_masses": {"300 K": [2.1, 2.1, 2.2, 2.2], "600 K": [2.2, 2.2, 2.2, 2.1], "900 K": [2.1, 2.1, 2.1, 2.0]}, "highest_power_factor_over_relaxation_time_1e10_W_per_m_K2_s": {"300 K": 13, "600 K": 30, "900 K": 46}, "doping_at_that_power_factor_per_cm3": {"300 K": 3e+20, "600 K": 6e+20, "900 K": 8e+20}, "seebeck_coefficient_at_that_power_factor_microvolt_per_K": {"300 K": 134, "600 K": 154, "900 K": 164}, "gap_of_these_bands_eV": 1.67}, "ground_state": {"method": "r²SCAN+rVV10", "program": "dft", "energy_above_hull_meV_per_atom": 0, "magnetic_order": "none"}, "notes_on_the_results": {"notes": ["The bands are r²SCAN's, corrected by a fit to HSE06's own levels at 38 k-points. Near the edges the fit misses a point that is left out of it by about 2 meV, on average.", "The bands have a gap of 1.67 eV, against a gap of 1.11 eV in r²SCAN with spin–orbit coupling.", "The sums count the calculated bands' states within 1.2 eV of the band edges, with BoltzTraP2's limit on the Fermi function's argument (fd._FD_XMAX) set to 60. For the second set, our script finds the mean squared velocity at each energy in bins of 0.005 meV, on up to eight randomly shifted k-meshes.", "BoltzTraP2 interpolated the bands from 1,053 k-points that symmetry leaves distinct, and misses further points near the edges by about 1 meV. The crystal's lattice planes lie up to 21.0 Å apart, so each k-point near a band edge was put on a line of 16 across the zone, at right angles to those planes. As a check, the sums were repeated with lines of half as many, and with a Fourier series that is smoother from one line to the next, each time with other random shifts. That changes the given tables of Seebeck coefficients and conductivities by 5% or less, with a coefficient's size taken as at least 86 μV/K and at most 500.", "The undoped values hang on the gap, and the coefficient above all on the assumption that electrons and holes have the same relaxation time. At 900 K they hold only for a perfect crystal, since a real one's defects can outnumber so few carriers. At 300 and 600 K so few carriers cross the gap that they aren't given.", "The values without an axis are for grains of all orientations side by side. It can conduct under 5% as well along a as it does at best, so the coefficient there is of little use."]}, "run_times": {"this_property": ["r²SCAN single point, 2 runs (16 atoms): 9 s (30 k-points) and 22 s (128 k-points) on 4 vCPUs (AMD EPYC).", "r²SCAN single point with band energies (16 atoms, 30 k-points, bands at 86 k-points): 12 s on 16 vCPUs (AMD EPYC).", "r²SCAN single point with band energies (16 atoms, 30 k-points, bands at 23 k-points): 13 s on 4 vCPUs (AMD EPYC).", "r²SCAN+SOC single point with band energies, 8 runs (16 atoms, 30 k-points): from 13 s (bands at 8 k-points) to 51 s (bands at 65 k-points) on 16 vCPUs (AMD EPYC), summing to 3.5 min.", "Gaussian-process model of a hybrid's correction to the bands, 3 runs: 2 to 3 s each on 4 vCPUs (Intel Xeon), summing to 7 s.", "HSE06+SOC single point with band energies, 4 runs (16 atoms, 18 k-points, light settings): from 67 s (bands at 6 k-points) to 84 s (bands at 9 k-points) on 32 vCPUs (AMD EPYC), summing to 4.9 min.", "r²SCAN+SOC single point with band energies, 10 runs (16 atoms, 30 k-points): from 71 s (bands at 80 k-points) to 2.8 min (bands at 81 k-points) on 16 vCPUs (Intel Xeon), summing to 18 min.", "BoltzTraP2, band interpolation and Boltzmann transport, 3 runs (16 atoms, 15 bands): from 12 s (593 irreducible k-points) to 86 s (1,053 irreducible k-points) on 4 vCPUs (AMD EPYC), summing to 2.8 min.", "Together these used 8.6 vCPU-hours."]}}